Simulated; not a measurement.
{"formula": "C4HBr2NO2", "space_group": "P2_1/c", "property": "spin–orbit splittings at the band edges", "method": {"name": "r²SCAN with spin–orbit coupling", "program": "dft", "known_error": "In our tests on 11 semiconductors with no atom heavier than tellurium, r²SCAN's split-off energies were typically 5% under the measured ones (in Carrier and Wei, arXiv:cond-mat/0403409), while its gaps are usually too narrow, and its spin splittings have had only one test against measurement (Sakano et al., arXiv:1205.3005)."}, "notes": ["The bands, and so the gap, were made self-consistent with spin–orbit coupling, with no atom moved.", "The crystal has an inversion, which with time reversal keeps every level twofold, so no band's spins are split.", "Coordinates of k are in the reciprocal axes of the conventional cell.", "The remaining notes are on the crystal's structure and ground state.", "In a crystal of molecules, the gap in r²SCAN+rVV10 was typically 35 to 45% narrower than by G₀W₀ in our tests."], "values": {"r²SCAN_gap_without_the_coupling_eV": 2.13, "r²SCAN_gap_with_the_coupling_eV": 2.12, "valence_top_at": "near k = (0, 0.46, 0)", "conduction_bottom_at": "near k = (0.5, 0.33, 0)", "valence_spin_splitting_meV": 0, "valence_spin_splitting_coefficient_α_eV_Å": 0, "conduction_spin_splitting_meV": 0, "conduction_spin_splitting_coefficient_α_eV_Å": 0}, "structure": {"cell": {"a": 10.064, "b": 8.004, "c": 7.519, "beta": 98.07}, "sites": [["C", "4e", 0.1058, 0.0668, 0.3742], ["C", "4e", 0.2194, 0.5216, 0.9851], ["C", "4e", 0.2393, 0.2372, 0.0285], ["C", "4e", 0.2992, 0.0941, 0.5745], ["H", "4e", 0.0625, 0.1737, 0.848], ["O", "4e", 0.0129, 0.0059, 0.275], ["O", "4e", 0.2798, 0.1028, 0.0864], ["N", "4e", 0.1248, 0.2349, 0.407], ["Br", "4e", 0.2314, 0.7492, 0.4911], ["Br", "4e", 0.456, 0.0661, 0.7297]], "relaxed_in": "r²SCAN+rVV10", "starting_structure": "a measured one from the Crystallography Open Database"}, "ground_state": {"method": "r²SCAN+rVV10", "program": "dft", "energy_above_hull_meV_per_atom": 224, "magnetic_order": "none"}, "notes_on_the_results": {"notes": ["Without the coupling, neither edge is a threefold level that lies clear of the other bands, so no split-off energy is given.", "The remaining notes are on the crystal's structure and ground state.", "Its volume ends 6% smaller than in the measured structure from which it began. The calculation leaves out thermal and zero-point expansion."]}, "run_times": {"this_property": ["r²SCAN single point (40 atoms, 18 k-points): 25 s on 4 vCPUs (Intel Xeon).", "r²SCAN single point (40 atoms, 72 k-points): 20 s on 16 vCPUs (Intel Xeon).", "r²SCAN single point with band energies, 3 runs (40 atoms, 18 k-points): from 25 s (bands at 31 k-points) to 39 s (bands at 70 k-points) on 16 vCPUs (Intel Xeon), summing to 94 s.", "r²SCAN+SOC single point with band energies (40 atoms, 18 k-points, with a search for the band edges over many further k-points): 54 s on 16 vCPUs (Intel Xeon).", "Together these used 46 vCPU-minutes."]}}